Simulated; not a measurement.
{"formula": "TaNiRuRh", "space_group": "Pmmm", "property": "plasma frequency and Fermi velocity", "method": {"name": "r²SCAN", "program": "The DFT code and BoltzTraP2 26.3.1", "known_error": "In our tests on 28 metals, its plasma frequencies missed the measured ones by 13% in the median and were mostly too high, most of all in the magnets Fe and FeSn, at 1.7 and 2.6 times the measured."}, "notes": ["BoltzTraP2 interpolated the bands from 588 irreducible k-points. The sums over the Fermi surface are at 300 K, without spin–orbit coupling. The plasma frequency is Drude's, unscreened. All electrons are taken to have one mean free path λ, which isn't calculated. Correlations that make electrons heavier are left out.", "These are the figures of the magnetic order that is given, and can change much with that order."], "caution": "The crystal's structure or ground state is in some doubt; see the notes after the results.", "structure": {"cell": {"a": 3.674, "b": 3.82, "c": 3.903}, "sites": [["Ta", "1a", 0, 0, 0], ["Ni", "1g", 0, 0.5, 0.5], ["Ru", "1f", 0.5, 0.5, 0], ["Rh", "1d", 0.5, 0, 0.5]], "relaxed_in": "r²SCAN", "starting_structure": "a calculated one from the Alexandria database"}, "values": {"plasma_frequency_eV": 5.07, "rms_fermi_velocity_1e5_m_per_s": 4.25, "resistivity_times_mean_free_path_1e-16_ohm_m2": 9.19, "lowest_plasma_frequency_eV": 4.25, "highest_plasma_frequency_eV": 5.85, "resistivity_times_mean_free_path_along_best_axis_1e-16_ohm_m2": 6.68, "resistivity_times_mean_free_path_along_worst_axis_1e-16_ohm_m2": 13.0, "spin_polarisation_of_current_percent": -3}, "ground_state": {"method": "r²SCAN", "program": "dft", "energy_above_hull_meV_per_atom": 20, "magnetic_order": "ferromagnetic", "kind_of_order_is_decided_in_this_method": false}, "notes_on_the_results": {"notes": ["The plasma frequency is 5.85 eV along c, 4.99 along b and 4.25 along a, with a root mean square of 5.07.", "The resistivity times λ is 6.68 × 10⁻¹⁶ Ω m² along c, 9.98 along b and 13.0 along a, with a harmonic mean of 9.19.", "The mean plasma frequency is 3.53 eV for the majority spin and 3.64 eV for the minority spin, which add in squares. In these sums the two spins have 0.44 and 0.31 states per eV and atom, with root-mean-square velocities of 3.85 and 4.75 × 10⁵ m/s. With one relaxation time, the current's spin polarisation is 3%, in favour of the minority spin.", "The remaining notes are on the crystal's structure and ground state.", "DFT often gives a metal weak moments that the real one lacks, so this one's may not be real."]}, "run_times": {"this_property": ["r²SCAN single point with band energies, 3 runs (4 atoms, 3,744 k-points, spin-polarised): from 16 s (bands at 320 k-points) to 21 s (bands at 225 k-points) on 16 vCPUs (AMD EPYC), summing to 55 s.", "BoltzTraP2, band interpolation and Boltzmann transport, 2 runs (4 atoms): 13 s (11 bands, 225 irreducible k-points) and 13 s (12 bands, 588 irreducible k-points) on 4 vCPUs (Intel Xeon).", "Together these used 16 vCPU-minutes."]}}